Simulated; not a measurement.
{"step": "NH3* + Br* → NH2* + HBr*", "face": "Mo₅Si₃(110)", "about": "Part of a network of reactions for the thermal atomic layer deposition of Mo5Si3 on itself. The slab was cut from the crystal at rev-vdW-DF2's lattice (a = 9.661, c = 4.905 Å), and is 6.8 Å thick, with its lowest 39% of atoms held and Si outermost. In rev-vdW-DF2 it had the lowest surface energy of 18 endings of 3 low-index faces that aren't polar, each in its smallest cell, at chemical potentials midway between those of the film's equilibria with its two neighbouring solids. In rev-vdW-DF2's tests of this slab with Cl, CO and an adatom, a finer k-mesh than the energies' moved an energy of adsorption by up to 0.01 eV (0.7%), a wider cell (where the site was the same) by 0.010 eV (0.5%), and more held layers by 0.11 eV (5.8%), where the percentages are of those energies' mean size.", "method": "Plane-wave PAW DFT in our DFT code. rev-vdW-DF2 made the structures and vibrations, from starts that learned potentials proposed, and r²SCAN+rVV10, optB88-vdW and RPBE are single points on those structures. optB88-vdW is close kin to rev-vdW-DF2, so their agreement shows little, and RPBE has no dispersion, so it binds large fragments too weakly. A star marks what is adsorbed. Each fragment is alone in its cell on a clean face, where a film that grows is crowded and rough. Energies are electronic, with no zero-point energy unless they say so. The slab is Mo30Si24, with its lowest 21 atoms held, in a cell of 1.01 nm² by 22.5 Å, with a dipole correction. Its k-mesh is 2×2 shifted for structures and 3×3 for energies, which are extrapolated from a Gaussian smearing of 0.2 eV. Each energy had a search for lower electronic states. rev-vdW-DF2's also tested for a magnet, and the other methods have spin only where it found one. Wavenumbers are with the slab held still, so by the reduced mass the stretch of a bond to one of its atoms is too low, by up to about half where that atom is much the lighter. Reactants and products are each at their lowest found, and apart, from runs that aren't among those timed here. Atoms count as bonded within 1.22 times the sum of their covalent radii plus 0.1 Å, and hollows of different stacking aren't told apart.", "search": "The learned potential PET-MAD began 18 scans and 40 guesses with the bonds half made, and refined the lowest, which it also tried at 24 other places. Another learned potential climbed from 32 copies of the lowest tops. DFT tried 1 of the lowest paths, and a lower one may exist. Moves between sites and conformers are taken to be faster than the step. One calculator jumped between all these structures, which is the likely cause of any warning on its trajectory's energy.", "known_errors": ["Against 15 barriers of small molecules on Ru, Rh, Ir and NiAl, derived from measurements (three are those of functionals that match molecular beams, one of them RPBE), the mean absolute error was 0.41 eV (46% of the mean size) in rev-vdW-DF2, 0.50 (55%) in r²SCAN+rVV10, 0.35 (39%) in optB88-vdW and 0.16 (18%) in RPBE. On average rev-vdW-DF2 put the 7 from the gas 0.56 eV (77%) too low, the 5 splittings on the surface 0.29 eV (31%) too low and the 3 recombinations 0.28 eV (22%) too high. In rev-vdW-DF2, 29 differences between them of over 0.2 eV (0.87 on average) were 58% off, and 86% had the right sign. So rev-vdW-DF2 missed our pass mark (0.2 eV and 25%, with differences under 50% off and 85% right in sign). RPBE met it. Trends between faces are barely tested. No measured case had a halogen, a precursor or a large ligand, or was on Mo or a silicide.", "A random 162 steps were searched again on PET-MAD alone, about three times as hard and from another seed. In rev-vdW-DF2 its top was over 0.1 eV lower (about 14% of a typical barrier) in 24, and that much higher in 11. Only 10 of the lower ones were converged saddles that lead to the products, and those were at most 0.5 eV lower.", "As a test of the program alone, VASP made r²SCAN+rVV10 single points on the same structures for 1099 steps of smaller fragments without spin. Its barriers differed from our DFT code's by a mean 0.004 eV (0.6% of their mean size), and by at most 0.03."], "outcome": "The top is a saddle that was converged on DFT's forces, with a negative curvature along its mode. DFT relaxations from its two sides gave the structures before and after it. Those could stop at 0.05 eV/Å, so either may be a shelf and no true minimum.", "top_above_the_reactants_eV": {"rev-vdW-DF2": 1.64, "r²SCAN+rVV10": 1.73, "optB88-vdW": 1.65, "RPBE": 1.55, "range": "0.18 eV, 11% of their mean size (0.09 eV without RPBE)"}, "reaction_energy_eV": {"rev-vdW-DF2": 1.16, "r²SCAN+rVV10": 1.27, "optB88-vdW": 1.14, "RPBE": 1.07, "range": "0.20 eV, 17% of their mean size (0.13 eV without RPBE)", "signs": "agree"}, "rates": {"about": "By transition-state theory, at kT/h over the highest in free energy of the top and the two sides, with no tunnelling, diffusion or count of equivalent paths. Where two fragments meet, a constant is per site, and is to be multiplied by both coverages. The adsorbate's atoms vibrate harmonically on a rigid slab, with imaginary modes and those under 50 cm⁻¹ raised to that, which understates the entropy of what is loosely bound.", "°C": [200, 300, 400], "forward": {"rev-vdW-DF2_zero_point_change_to_the_top_eV": -0.18, "rev-vdW-DF2_prefactor_over_the_top_at_300_°C_per_s": "2.0e+12", "log10_rate_constant_per_s": {"rev-vdW-DF2": [-3.2, -0.5, 1.4], "r²SCAN+rVV10": [-4.3, -1.4, 0.7], "optB88-vdW": [-3.4, -0.6, 1.3], "RPBE": [-2.4, 0.2, 2.0], "range": [1.9, 1.6, 1.3], "range_without_RPBE": [1.1, 0.9, 0.7]}}, "backward": {"rev-vdW-DF2_zero_point_change_to_the_top_eV": 0.0, "rev-vdW-DF2_prefactor_over_the_top_at_300_°C_per_s": "2.7e+12", "log10_rate_constant_per_s": {"rev-vdW-DF2": [7.4, 8.3, 8.9], "r²SCAN+rVV10": [7.6, 8.4, 9.0], "optB88-vdW": [7.1, 8.0, 8.7], "RPBE": [7.3, 8.2, 8.8], "range": [0.5, 0.4, 0.3], "range_without_RPBE": [0.5, 0.4, 0.3]}}}, "in_rev-vdW-DF2": {"apart": {"NH3*": "N to 1 Mo", "Br*": "Br to 2 Mo", "HBr*": "no bond to the slab", "NH2*": "N to 2 Mo"}, "along_the_path": {"before": {"eV_against_the_top_on_the_structures_mesh": -1.04, "parting_N1–H3_Å": 1.03, "forming_H3–Br5_Å": 2.4, "bonded": "N to 1 Mo; Br to 1 Si"}, "top": {"eV_against_the_top_on_the_structures_mesh": 0.0, "parting_N1–H3_Å": 1.48, "forming_H3–Br5_Å": 1.61, "bonded": "N to 2 Mo"}, "after": {"eV_against_the_top_on_the_structures_mesh": -0.45, "parting_N1–H3_Å": 3.13, "forming_H3–Br5_Å": 1.48, "bonded": "N to 2 Mo"}}, "at_the_top": {"bonds_to_the_slab_Å": {"N1–Mo(s)": [2.25, 2.29]}, "own_bonds_Å": {"N1–H2": 1.03, "N1–H4": 1.03, "H3–Br5": 1.61}, "bader_charge_e": -0.49, "bader_charges_e": {"N1": -1.17, "H2": 0.38, "H3": 0.31, "H4": 0.37, "Br5": -0.39}, "work_function_eV": {"clean": 4.92, "with_it": 4.91}, "d_band_centre_of_the_bonded_atoms_when_clean_eV": -0.32, "largest_move_of_a_slab_atom_Å": 0.14, "wavenumbers_cm-1": "637i 26 60 99 190 324 514 593 722 792 1082 1145 1498 3313 3404", "structure_Å": "N1 0.00 0.00 0.97; H2 -0.23 0.91 1.39; H3 -1.15 -0.51 1.76; H4 0.74 -0.43 1.53; Br5 -2.37 -0.84 2.77; Mo(s) 0.98 0.92 -0.88; Mo(s) -0.80 -0.97 -0.90"}}, "run_times": ["a search for a fragment's poses with the learned potential PET-MAD (58 atoms): 68 s on 16 vCPUs (Intel Xeon).", "a search for a step's saddles with the learned potential PET-MAD (59 atoms): 1,219 s on 16 vCPUs (AMD EPYC).", "rev-vdW-DF2 search for a saddle and its ends in our DFT code, with the learned potential PET-MAD choosing the steps, 2 runs (59 atoms): 369 to 727 s each on 16 vCPUs (AMD EPYC).", "rev-vdW-DF2 relaxation of a slab in our DFT code (54 atoms): 20 s on 16 vCPUs (AMD EPYC).", "rev-vdW-DF2 single point on a slab in our DFT code, with a search for lower electronic states, 3 runs (54 to 59 atoms): 14 to 130 s each on 16 vCPUs (AMD EPYC, Intel Xeon).", "r²SCAN+rVV10 single point on a slab in our DFT code, with a search for lower electronic states, 2 runs (54 to 59 atoms): 76 to 105 s each on 16 vCPUs (AMD EPYC, Intel Xeon).", "optB88-vdW single point on a slab in our DFT code, with a search for lower electronic states, 2 runs (54 to 59 atoms): 19 to 63 s each on 16 vCPUs (AMD EPYC, Intel Xeon).", "RPBE single point on a slab in our DFT code, with a search for lower electronic states, 2 runs (54 to 59 atoms): 16 to 25 s each on 16 vCPUs (AMD EPYC, Intel Xeon).", "searches for saddles and their ends with a learned potential, and not DFT (59 atoms): 23 s on one shared H100.", "rev-vdW-DF2 force constants of an adsorbate by finite differences in our DFT code (59 atoms): 329 s on 16 vCPUs (AMD EPYC)."]}